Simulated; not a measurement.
{"film": "amorphous In–Ga oxide (In:Ga = 3:1)", "defect": "one added F", "series": "Added F atoms in amorphous In–Ga oxide (In:Ga = 3:1), from site to site", "method": "Plane-wave PAW DFT in our DFT code, at the one k-point (¼, ¼, ¼) and at the film's own fixed lattice. r²SCAN found the structures, with the middle of a smooth cutoff at 330 eV in the searches and then at 540 eV. HSE06, DD-PBE0 and HISS are single points at those structures, at 510 eV. DD-PBE0 has 1/ε∞ = 0.255 of exact exchange, by the film's calculated ε∞, and HISS is a double range-separated hybrid. An even number of electrons was relaxed without spin, and then tested for a lower magnetic state in r²SCAN, but not in the hybrids. \"HSE06, relaxed\" is no single point, but has each structure converged again in HSE06. At each charge DFT relaxed starting structures about the site. Where a first round of those gave a form of the wanted sort, with an even number of electrons, a learned potential proposed more. The lowest form of that sort was taken, which needn't be the lowest in the cell. Where hops were searched, it then settled, step by step, into any lower minimum that it reaches with its charge kept, either over less than 0.2 eV or, if that minimum is no hop away, by a way no higher than its lowest hop. The film wasn't annealed about it. Only the ion F⁻ was searched, between the film's atoms or in the place of an O that it pushes out. The first starts lay within about 3.5 Å of the chosen O, and were followed wherever they relaxed to. A formation energy has the Fermi level at the same method's conduction edge, counts F from ½F₂ at rest, and has Kumagai and Oba's correction for a charge's images. The edges are from a 2×2×2 mesh through Γ. Electrons that spread over more than a quarter of the atoms are the band's, and give no value. Atoms' charges and spins, lengths and harmonic wavenumbers are r²SCAN's, the last with all but the defect's own atoms held. A free energy adds the ideal gases, those atoms' modes and an O₂'s spin states, less the chosen O's three modes for each O of the film that those atoms include or replace, and no other change in the film's vibrations or edges. To see whether the glass itself had relaxed, each of r²SCAN's forms was undone and relaxed, which can miss a gain. A form one hop away wasn't, and may include one. It's the end of a hop that was recorded, and others may end lower. In, Ga and Zn count as bonded to O, F or N within 2.65, 2.35 and 2.5 Å, and to Cl within 0.35 more. Two anions are bonded within 2.1 Å, or 2.3 with Cl. A metal's count of O leaves out an added O₂. Its bond to O is broken or made if it passes that length by 0.15 Å on both sides. Coordinates are in Å from the middle of the defect's anions, or from the O that has most of a lone hole, as are a form's distances to the chosen site and to other forms. The film's change leaves out any atom that is added or taken out, with its bonds.", "film's_making": "The film is modelled by 8 cubic, periodic and stoichiometric cells of 180 atoms, with no surface and no hydrogen of their own. A learned potential cooled each from a melt, at 10 K/ps from 1,900 to 700 K, at no pressure. r²SCAN relaxed the cells to zero pressure, though a cube keeps a shear stress of about 1 GPa, and aged them: it put a vacancy (neutral, and +2) or a proton at each O, or a hydride beside each metal atom, relaxed, undid that and relaxed again, and kept any form that was over 0.04 eV lower with no O–O or metal–metal bond. A wider search can still find lower ones. A sputtered or ALD film isn't made so, and its structure may differ.", "known_errors": "At 30 sites of ten such defects in three compositions, r²SCAN's search was repeated with up to twice the starts and other random shakes. Of their 55 forms, 51 kept their energy within 0.05 eV. The other four differed by 0.3 to 0.5 eV (20 to 35% of r²SCAN's mean gap), two each way, so a search can miss a lower form. In cells four times as large, relaxed again in r²SCAN at the lower cutoff and with no new search, 55 formation energies moved by 0.13 eV, and 39 levels by 0.12 (root mean squares; both about 9% of that gap). Those of charged added O, of two holes and of two trapped electrons moved by up to 0.5. At the same structures, 16 r²SCAN levels differed in VASP by 0.04 eV, and 47 formation energies by 0.08 (root mean squares; 3 and 6% of that gap).", "lab_check": "No energy or level of this defect in an amorphous film was compared with a measurement, so those and their trends with composition are unchecked. In crystals, the enthalpies of making ZnF₂ and GaF₃ from their metals' oxides and F₂, with O₂ given off, were compared with measured ones, at 298 K and with r²SCAN's harmonic modes. HSE06's were 2.5% off (0.05 eV for each F; a root mean square), within our bar of 0.2 eV, r²SCAN's and DD-PBE0's 3%, and HISS's 6%. HSE06's gap of amorphous InGaZnO₄ is 21% under measured ones, and DD-PBE0's and HISS's are 8 to 9% over.", "cell": {"atoms": "In54 Ga18 O108", "side_Å": 13.26, "film's_density_g/cm³": 6.51}, "site": "cell 4, site 122, an O that was chosen at random, apart from its cell's others", "cell's_gap_eV": {"r²SCAN": 1.29, "HSE06": 2.25, "DD-PBE0": 2.99, "HISS": 3.19, "HSE06, relaxed": 2.3}, "calculated_static_permittivity_in_the_correction": 15.0, "charges": [{"charge": "−1", "starting_structures": "45", "it_is": "a fluoride ion", "its_anions": [{"atom": "F", "its_metals_(and_how_many_O_each_has)": "Ga at 1.98 Å (5 O), In at 2.24 Å (5 O)", "Bader_charge_e": -0.82}], "from_the_chosen_site_Å": 6.12, "film's_change": {"furthest_move": "O by 1.55 Å", "move_over_0.5_Å": "4 O, 1 In and 1 Ga", "bonds_broken": "4 In–O and 1 Ga–O", "bonds_made": "4 In–O"}, "atoms_within_3.5_Å_xyz": "F 0.00 0.00 0.00; Ga 1.51 0.55 -1.16; In -0.34 -0.99 1.98; O -1.56 0.90 1.87; O 1.28 2.26 -0.29; O 0.12 0.94 -2.48; In -0.53 2.48 0.83; In -1.17 -0.63 -2.35; O 1.59 -1.34 -1.74; O 0.96 -2.44 0.91; O -2.72 0.03 -1.11; Ga 0.69 -2.71 -0.92; O -1.98 -1.93 1.06; O 2.96 0.11 0.09; O 1.45 -0.09 2.77; O -1.02 -2.64 -1.68; In -3.26 -0.20 0.95", "its_own_atoms'_wavenumbers_cm⁻¹": [413, 255, 202], "formation_energy_eV": {"r²SCAN": -2.77, "HSE06": -2.6, "DD-PBE0": -2.95, "HISS": -3.22, "HSE06, relaxed": -2.63}, "of_which_the_images'_correction_in_r²SCAN_eV": 0.06, "to_add_for_a_free_energy_eV": {"against": "1 bar of F₂"}}], "notes": ["At charge −1, this is the form into which it settled while its hops were searched, 0.17 eV under the first search's lowest in r²SCAN.", "At charge −1, the film doesn't go back once the defect is undone, but in r²SCAN stays 0.15 eV over where it began."], "note_on_the_runs": "A run of rough relaxations has up to four, with the time of all and the steps of the longest.", "run_times": ["rough r²SCAN relaxations of a search, in our DFT code, 15 runs (180 to 181 atoms): 82 to 1,121 s each on 4 vCPUs (AMD EPYC, AMD EPYC 9755, Intel Xeon).", "relaxations with a learned potential, and not DFT (181 atoms): 7 s on one shared H100.", "r²SCAN relaxation and single point, in our DFT code, 4 runs (180 to 181 atoms): 214 to 338 s each on 8 vCPUs (AMD EPYC, AMD EPYC 9755).", "single points in HSE06, DD-PBE0, HISS, with the search for lower states, in our DFT code, 2 runs (181 atoms): 40 to 50 s each on one H100.", "HSE06 relaxation and single point, in our DFT code, 2 runs (181 atoms): 23 to 24 s each on one H100.", "r²SCAN force constants by finite differences, in our DFT code, 3 runs (180 to 181 atoms): 199 to 348 s each on 8 vCPUs (AMD EPYC, AMD EPYC 9755).", "the molecule F₂ in each method, with its modes, in our DFT code (2 atoms): 210 s on 8 vCPUs (AMD EPYC 9755).", "rough r²SCAN relaxations of a search, in our DFT code (180 atoms): 8 s on one H200.", "r²SCAN relaxation and single point, in our DFT code (180 atoms): 12 s on one H200.", "single points in HSE06, DD-PBE0, HISS, with the search for lower states, in our DFT code (180 atoms): 41 s on one H200.", "HSE06 relaxation and single point, in our DFT code (180 atoms): 24 s on one H200.", "single points in r²SCAN, HSE06, DD-PBE0, HISS, with the search for lower states, in our DFT code (180 atoms): 150 s on one H200.", "single points in HSE06, with the search for lower states, in our DFT code (180 atoms): 41 s on one H200."]}